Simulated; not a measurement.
{"material": "ErSb on InAlP₂(110)", "family": "semiconductors under one contact", "design": {"semiconductor": "InAlP2", "face": "(110)", "contact": "ErSb"}, "name": "ErSb on InAlP₂(110)", "semiconductor": "InAlP2", "semiconductor_face": "(110)", "contact": "ErSb", "contact_structure": "rock salt", "contact_space_group": "Fm-3m", "spin": "none, so any magnetic order is left out", "terminating_element": null, "segregated_element": null, "method": "Periodic cells of alternating semiconductor and contact, each with two interfaces and its own orientation of the contact, which takes the strain. The learned potential PET-MAD chose each cell's endings and arrangement. Our DFT code then relaxed all but the semiconductor's middle in r²SCAN (PAW, 480 eV). A barrier joins r²SCAN's Fermi level to the bulk's HSE06 band edges through the electrostatic potential in that middle, with spin–orbit coupling in the valence edge. It and the interface energy are means of the cell's two interfaces. The interface energy is against the bulk semiconductor and the strained contact, whose strain energy is the learned potential's, at the chemical potentials given, which are in the middle of any range that is left free, and against the pure element for any added atoms. That with no reservoir has each cell at the potentials that favour it least, of those that the two crystals allow with the difference between the two mixed elements held as given. A relaxation has settled once its forces are under 0.12 eV/Å and the next step promises under 0.03 eV, or once they are under 0.35 eV/Å and two steps have gained under 0.03 eV.", "check_against_measurements": {"summary": "The calculated electron barriers were compared with 84 published values, for cleanly laid metals and a few silicides on 16 semiconductors, and their difference between two semiconductors under one contact was 0.42 eV off (root mean square), or 0.38 eV without two partly finished cases. Diamond, SiC, GaN and ZnO were then set aside, as their barriers had been 0.6 to 1.2 eV off in separate checks of changing the contact, and on the other eleven it was 0.30 eV off, against 0.58 eV for predicting none, with barriers that were 0.16 eV too low on average, and nearly 0.4 eV on ZnS, ZnTe and CdTe. The difference between two contacts on one III–V crystal was worse than predicting none, and so was that between two nitrides or other such compounds on Si or Ge. On Ge, counting a later comparison, six of the seven contacts that were calculated under 0.35 eV measure 0.49 to 0.60. The ordered alloys, InAs, GaSb, AlSb, AlP, BP, BAs, BeTe, CdSe, the polar faces of CdS, compound contacts on any of these but Si and Ge, hole barriers, interface energies and the effect of changing the face are unchecked.", "properties": {"electron barrier": {"bar": "missed, with an error in a change of 0.42 eV, against a bar of 0.40 and 1.50 for predicting no change, once two partly finished cases are counted", "least_change_taken_as_resolved": "0.45 eV"}}, "failed": {"a barrier's change between two contacts on one III–V crystal": "an error in a change of 0.22 eV, against a bar of 0.40 and 0.17 for predicting no change", "a barrier's change between two nitrides or other such compounds on Si or Ge": "an error in a change of 0.36 eV, against a bar of 0.40 and 0.26 for predicting no change"}}, "known_limit": "Where our DFT code holds a lanthanide's 4f shell in the core, it uses pslibrary's PAW files with an added f projector. That projector was set by agreement with VASP, so a repeat in VASP isn't wholly independent.", "notes": ["with one cell, the barrier is that of the arrangement found, and another search could give a different one", "the 4f electrons of Er are held in the core, as for a trivalent atom", "every interface is clean and at 0 K; the search lets the outer 3 to 4 Å of each crystal mix, which for a reactive metal can take up most or all of the contact, as that may be only 11 Å thick", "the search is short and can miss the lowest arrangement, and the barriers have no image lowering or band bending", "the k-mesh is shifted to leave out the zone's centre, so states at a band's very edge aren't sampled; a negative barrier means that the Fermi level lies in the band, and its size is rough", "VASP supplied the band edges' small steps from the k-mesh to the true extrema, and the spin–orbit shift", "the learned potential was given Y in place of Er", "the two mixed elements' chemical potentials differ as the energies of formation of InP and AlP do, or as nearly as the contact allows", "InAlP₂ is an ordered crystal, which stands for the alloy with equal parts"], "caution": "Some of these results are doubtful; see the notes after them.", "electron_barrier_eV": 1.09, "hole_barrier_eV": 1.14, "hse06_band_gap_eV": 2.23, "interface_energy_J_per_m2": 0.36, "interface_energy_with_no_reservoir_J_per_m2": 1.14, "values_are": "means over the cells", "cells_without_a_result": 0, "barrier_standard_error_eV": 0.14, "barrier_standard_error_is": "from the 0.14 eV by which such a contact's cells usually scatter", "chemical_potentials_against_the_elements_eV": {"In": -0.36, "Al": -1.1, "P": -0.36, "Er": -1.34, "Sb": -1.34}, "cells": [{"contact_face": "(111)", "contact_strains_percent": [6.8, 5.0], "area_angstrom2": 91.3, "formula": "Al24Er25In22P52Sb20", "electron_barrier_eV": 1.09, "hole_barrier_eV": 1.14, "interface_energy_J_per_m2": 0.36, "k_mesh": [4, 2, 1], "largest_force_eV_per_angstrom": 0.035, "relaxation_settled": true, "thickest_mixed_layer_angstrom": 0.0, "contact_atoms": 45, "contact_atoms_over_3.6_angstrom_from_the_semiconductors": 29, "structure_from_the_learned_potential": {"lattice_angstrom": [[-8.024, 0.0, 0.0], [-4.012, -11.384, 0.0], [1.681, -0.009, 39.899]], "species": ["Sb", "Sb", "Sb", "Sb", "Sb", "Er", "Er", "Er", "Er", "Er", "P", "P", "In", "P", "P", "P", "P", "P", "P", "Al", "Al", "Al", "Al", "In", "In", "In", "In", "P", "P", "P", "P", "Al", "P", "Al", "P", "Al", "P", "Al", "P", "In", "In", "In", "In", "P", "P", "P", "P", "Al", "P", "Al", "P", "Al", "P", "Al", "P", "In", "In", "In", "In", "P", "P", "P", "P", "Al", "P", "Al", "P", "Al", "P", "Al", "P", "In", "In", "In", "In", "P", "P", "P", "P", "Al", "P", "Al", "P", "Al", "P", "Al", "P", "P", "P", "P", "P", "In", "In", "In", "In", "Al", "Al", "Al", "Al", "P", "P", "P", "P", "P", "P", "In", "P", "P", "Er", "Er", "Er", "Er", "Er", "Sb", "Sb", "Sb", "Sb", "Sb", "Er", "Er", "Er", "Er", "Er", "Sb", "Sb", "Sb", "Sb", "Sb", "Er", "Er", "Er", "Er", "Er", "Sb", "Sb", "Sb", "Sb", "Sb", "Er", "Er", "Er", "Er", "Er"], "cartesian_positions_angstrom": [[-4.906, -7.3, -15.097], [-8.836, -9.386, -14.882], [-8.812, -4.784, -14.823], [-0.888, -0.206, -14.72], [-4.937, -2.9, -14.644], [-10.075, -7.05, -13.328], [-2.024, -2.652, -12.873], [-6.158, -5.579, -12.953], [-10.246, -10.955, -12.664], [-6.255, -9.218, -12.697], [-3.858, -0.827, -11.936], [-4.272, -7.34, -11.86], [-5.68, -2.567, -11.783], [-7.922, -7.296, -11.785], [-7.938, -1.425, -11.664], [-2.044, -4.373, -10.397], [-10.063, -10.033, -10.078], [-5.953, -4.493, -10.136], [-5.96, -10.068, -10.045], [-3.928, -5.856, -10.075], [-8.115, -5.74, -10.066], [-3.993, 0.135, -9.816], [-8.008, -0.004, -9.78], [-2.038, -2.982, -8.195], [-5.993, -8.516, -8.081], [-10.02, -8.516, -8.059], [-6.02, -2.871, -8.052], [-8.007, -6.951, -8.012], [-3.992, -6.969, -7.979], [-3.999, -1.358, -7.972], [-8.064, -1.409, -7.905], [-8.024, -5.692, -6.018], [-10.03, -10.09, -6.018], [-4.012, -5.692, -6.018], [-6.018, -10.09, -6.018], [-4.012, 0.0, -6.018], [-6.018, -4.398, -6.018], [-8.024, 0.0, -6.018], [-2.006, -4.398, -6.018], [-10.03, -8.538, -4.012], [-6.018, -8.538, -4.012], [-6.018, -2.846, -4.012], [-2.006, -2.846, -4.012], [-8.024, -6.986, -4.012], [-4.012, -6.986, -4.012], [-4.012, -1.294, -4.012], [-8.024, -1.294, -4.012], [-8.024, -5.692, -2.006], [-10.03, -10.09, -2.006], [-4.012, -5.692, -2.006], [-6.018, -10.09, -2.006], [-4.012, 0.0, -2.006], [-6.018, -4.398, -2.006], [-8.024, 0.0, -2.006], [-2.006, -4.398, -2.006], [-10.03, -8.538, 0.0], [-6.018, -8.538, 0.0], [-6.018, -2.846, 0.0], [-2.006, -2.846, 0.0], [-8.024, -6.986, 0.0], [-4.012, -6.986, 0.0], [-4.012, -1.294, 0.0], [-8.024, -1.294, 0.0], [-8.024, -5.692, 2.006], [-10.03, -10.09, 2.006], [-4.012, -5.692, 2.006], [-6.018, -10.09, 2.006], [-4.012, 0.0, 2.006], [-6.018, -4.398, 2.006], [-8.024, 0.0, 2.006], [-2.006, -4.398, 2.006], [-10.03, -8.538, 4.012], [-6.018, -8.538, 4.012], [-6.018, -2.846, 4.012], [-2.006, -2.846, 4.012], [-8.024, -6.986, 4.012], [-4.012, -6.986, 4.012], [-4.012, -1.294, 4.012], [-8.024, -1.294, 4.012], [-8.024, -5.692, 6.018], [-10.03, -10.09, 6.018], [-4.012, -5.692, 6.018], [-6.018, -10.09, 6.018], [-4.012, 0.0, 6.018], [-6.018, -4.398, 6.018], [-8.024, 0.0, 6.018], [-2.006, -4.398, 6.018], [-7.984, -1.417, 7.9], [-4.023, -1.366, 7.966], [-4.032, -6.976, 7.976], [-8.041, -6.957, 8.008], [-2.005, -2.879, 8.056], [-6.03, -8.521, 8.062], [-10.056, -8.521, 8.085], [-5.987, -2.985, 8.194], [-8.039, -0.019, 9.779], [-4.032, 0.119, 9.814], [-7.932, -5.753, 10.066], [-4.094, -5.868, 10.074], [-10.086, -10.081, 10.042], [-2.069, -4.505, 10.135], [-5.983, -10.049, 10.072], [-5.979, -4.384, 10.39], [-8.107, -1.442, 11.664], [-8.129, -7.316, 11.779], [-2.341, -2.579, 11.782], [-3.756, -7.357, 11.856], [-4.168, -0.841, 11.933], [-9.791, -9.237, 12.697], [-5.804, -10.969, 12.659], [-9.893, -5.597, 12.948], [-5.996, -2.67, 12.875], [-5.976, -7.058, 13.325], [-3.094, -2.916, 14.64], [-7.141, -0.221, 14.719], [-7.244, -4.795, 14.823], [-7.214, -9.397, 14.878], [-3.124, -7.308, 15.095], [-4.519, -0.406, 16.36], [-4.515, -9.548, 16.523], [-8.493, -7.144, 16.622], [-4.49, -4.956, 16.505], [-8.512, -2.512, 16.414], [-9.827, -9.518, 18.244], [-5.842, -7.183, 18.278], [-1.817, -4.856, 18.244], [-5.834, -2.612, 18.176], [-1.879, -0.394, 18.216], [-3.173, -2.65, 19.945], [-7.181, -0.369, 19.947], [-7.184, -9.492, 19.944], [-3.171, -7.211, 19.944], [-7.183, -4.853, 19.945], [-4.469, -0.394, 21.681], [-4.545, -9.516, 21.649], [-8.531, -7.183, 21.618], [-4.531, -4.854, 21.653], [-8.539, -2.613, 21.72], [-1.852, -4.955, 23.39], [-5.857, -2.514, 23.48], [-1.818, -0.402, 23.529], [-9.847, -9.545, 23.369], [-5.873, -7.143, 23.265]]}, "structure_relaxed_in_r2scan": {"lattice_angstrom": [[-8.024, 0.0, 0.0], [-4.012, -11.384, 0.0], [1.519, 0.104, 39.415]], "species": ["Sb", "Sb", "Sb", "Sb", "Sb", "Er", "Er", "Er", "Er", "Er", "P", "P", "In", "P", "P", "P", "P", "P", "P", "Al", "Al", "Al", "Al", "In", "In", "In", "In", "P", "P", "P", "P", "Al", "P", "Al", "P", "Al", "P", "Al", "P", "In", "In", "In", "In", "P", "P", "P", "P", "Al", "P", "Al", "P", "Al", "P", "Al", "P", "In", "In", "In", "In", "P", "P", "P", "P", "Al", "P", "Al", "P", "Al", "P", "Al", "P", "In", "In", "In", "In", "P", "P", "P", "P", "Al", "P", "Al", "P", "Al", "P", "Al", "P", "P", "P", "P", "P", "In", "In", "In", "In", "Al", "Al", "Al", "Al", "P", "P", "P", "P", "P", "P", "In", "P", "P", "Er", "Er", "Er", "Er", "Er", "Sb", "Sb", "Sb", "Sb", "Sb", "Er", "Er", "Er", "Er", "Er", "Sb", "Sb", "Sb", "Sb", "Sb", "Er", "Er", "Er", "Er", "Er", "Sb", "Sb", "Sb", "Sb", "Sb", "Er", "Er", "Er", "Er", "Er"], "cartesian_positions_angstrom": [[-4.8, -7.412, -15.012], [-8.684, -9.492, -14.749], [-8.735, -4.924, -14.695], [-0.672, -0.4, -14.346], [-4.809, -3.075, -14.595], [-10.054, -7.176, -13.298], [-2.141, -2.899, -12.762], [-6.124, -5.669, -12.904], [-10.016, -10.933, -12.528], [-6.149, -9.139, -12.645], [-3.857, -0.985, -11.836], [-4.218, -7.302, -11.789], [-5.773, -2.634, -11.916], [-7.916, -7.351, -11.752], [-8.047, -1.329, -11.948], [-2.037, -4.377, -10.333], [-10.066, -10.052, -10.035], [-6.018, -4.452, -10.144], [-6.013, -10.052, -10.049], [-3.957, -5.803, -10.047], [-8.112, -5.766, -10.069], [-3.998, 0.081, -9.784], [-8.07, 0.049, -9.868], [-2.027, -2.972, -8.155], [-6.001, -8.516, -8.061], [-10.036, -8.502, -8.029], [-6.03, -2.866, -8.041], [-8.016, -6.963, -8.009], [-4.012, -6.96, -7.979], [-3.999, -1.377, -7.944], [-8.066, -1.382, -7.995], [-8.024, -5.692, -6.018], [-10.03, -10.09, -6.018], [-4.012, -5.692, -6.018], [-6.018, -10.09, -6.018], [-4.012, 0.0, -6.018], [-6.018, -4.398, -6.018], [-8.024, 0.0, -6.018], [-2.006, -4.398, -6.018], [-10.03, -8.538, -4.012], [-6.018, -8.538, -4.012], [-6.018, -2.846, -4.012], [-2.006, -2.846, -4.012], [-8.024, -6.986, -4.012], [-4.012, -6.986, -4.012], [-4.012, -1.294, -4.012], [-8.024, -1.294, -4.012], [-8.024, -5.692, -2.006], [-10.03, -10.09, -2.006], [-4.012, -5.692, -2.006], [-6.018, -10.09, -2.006], [-4.012, 0.0, -2.006], [-6.018, -4.398, -2.006], [-8.024, 0.0, -2.006], [-2.006, -4.398, -2.006], [-10.03, -8.538, 0.0], [-6.018, -8.538, 0.0], [-6.018, -2.846, 0.0], [-2.006, -2.846, 0.0], [-8.024, -6.986, 0.0], [-4.012, -6.986, 0.0], [-4.012, -1.294, 0.0], [-8.024, -1.294, 0.0], [-8.024, -5.692, 2.006], [-10.03, -10.09, 2.006], [-4.012, -5.692, 2.006], [-6.018, -10.09, 2.006], [-4.012, 0.0, 2.006], [-6.018, -4.398, 2.006], [-8.024, 0.0, 2.006], [-2.006, -4.398, 2.006], [-10.03, -8.538, 4.012], [-6.018, -8.538, 4.012], [-6.018, -2.846, 4.012], [-2.006, -2.846, 4.012], [-8.024, -6.986, 4.012], [-4.012, -6.986, 4.012], [-4.012, -1.294, 4.012], [-8.024, -1.294, 4.012], [-8.024, -5.692, 6.018], [-10.03, -10.09, 6.018], [-4.012, -5.692, 6.018], [-6.018, -10.09, 6.018], [-4.012, 0.0, 6.018], [-6.018, -4.398, 6.018], [-8.024, 0.0, 6.018], [-2.006, -4.398, 6.018], [-7.968, -1.374, 8.001], [-4.013, -1.37, 7.949], [-3.999, -6.945, 7.99], [-8.021, -6.949, 8.019], [-1.981, -2.862, 8.044], [-6.0, -8.489, 8.025], [-10.035, -8.508, 8.061], [-5.983, -2.968, 8.158], [-7.952, 0.069, 9.87], [-4.005, 0.094, 9.786], [-7.912, -5.744, 10.081], [-4.044, -5.786, 10.066], [-10.009, -10.03, 10.059], [-1.984, -4.424, 10.167], [-5.96, -10.043, 10.023], [-5.963, -4.354, 10.35], [-7.968, -1.278, 11.969], [-8.084, -7.314, 11.78], [-2.21, -2.591, 11.94], [-3.772, -7.275, 11.816], [-4.129, -0.944, 11.854], [-9.856, -9.107, 12.662], [-5.996, -10.872, 12.536], [-9.881, -5.63, 12.917], [-5.848, -2.85, 12.782], [-5.951, -7.108, 13.335], [-3.167, -3.011, 14.625], [-7.305, -0.344, 14.373], [-7.271, -4.856, 14.733], [-7.308, -9.428, 14.777], [-3.167, -7.346, 15.04], [-4.458, -0.48, 16.241], [-4.647, -9.531, 16.396], [-8.568, -7.211, 16.516], [-4.571, -5.033, 16.447], [-8.584, -2.667, 16.342], [-9.894, -9.642, 17.993], [-5.901, -7.279, 18.132], [-1.873, -4.924, 18.106], [-5.881, -2.641, 17.979], [-1.908, -0.453, 18.007], [-3.218, -2.677, 19.727], [-7.237, -0.427, 19.726], [-7.227, -9.584, 19.727], [-3.226, -7.278, 19.726], [-7.236, -4.901, 19.724], [-4.54, -0.442, 21.446], [-4.57, -9.63, 21.471], [-8.566, -7.26, 21.321], [-4.578, -4.908, 21.338], [-8.588, -2.628, 21.477], [-1.877, -5.007, 23.001], [-5.887, -2.654, 23.104], [-1.994, -0.457, 23.212], [-9.818, -9.496, 23.047], [-5.907, -7.177, 22.938]]}}], "notes_on_the_results": {"notes": ["in cell 1 the two interfaces together are rich in the semiconductor's anions, as the search could choose among a face's endings and add atoms; a real contact with fewer to draw on could have another barrier", "the search could add or remove atoms at the chemical potentials given, as if from a reservoir, and the interface energy includes what that gained; had the two crystals been their only source, with pure elements left over or the alloy's proportions shifted, the same cells would give 1.14 J/m², or less if those elements reacted in turn"]}, "run_times": ["structure search with the learned potential PET-MAD, 2 runs (143 to 193 atoms): 632 to 674 s each on 16 vCPUs (AMD EPYC).", "r²SCAN relaxation in our DFT code (143 atoms): 496 s on 16 vCPUs (Intel Xeon).", "r²SCAN single point in our DFT code (143 atoms): 874 s on 16 vCPUs (AMD EPYC)."]}